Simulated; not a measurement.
{"material": "amorphous SiO₂/largely crystalline HfO₂ with an oxide layer of 75% Ge and 25% Ca", "family": "dipole layers between amorphous silica and largely crystalline hafnia", "design": {"dopant": "Ge", "codopant": "Ca", "share": 25}, "added_cations_1e14_per_cm2": {"Ca": 1.81, "Ge": 5.44}, "method": "Learned potentials made this structure. NEP89 quenched the two films, and PET-MAD relaxed them, and then, with every mass set to 25 u, melted the middle of the stack at 5000 K, held it at 3200 K for 4.5 ps, cooled it to 1400 K in 9 ps and then to 100 K, and relaxed it. r²SCAN at 500 eV (PAW, Γ point, dipole correction) then relaxed it for up to 12 steps, towards 0.12 eV/Å. Atoms tagged 0 stayed where the potentials put them, and those tagged 2 moved as one body. The undoped stacks' and crystalline oxides' values were calculated beforehand in the DFT code, with the same PAW files. A threshold shift is the vacuum step of a blank, which is the same stack with a layer of HfO₂, less this stack's.", "check_against_measurements": "This method missed its check: for six elements, differences between mean shifts were 0.32 V off, where 0.25 was allowed and predicting no change gives 0.44. That supports a large change's direction, and not its size. The other quantities are unchecked. No measured shift was compared for Ca. No measured shift was compared for Ge.", "limits": "There is no silicon channel, gate metal or fixed charge, and the layer was put at the interface by hand. The potentials have no explicit long-range electrostatics. PET-MAD's energies favour large dipoles more than r²SCAN's do, so it probably exaggerates differences between layers. The slab's free faces can set its gap. The melt's height is fixed by an assumed volume for each oxide, which the added thickness mostly repeats.", "note": "This is one small glass. Its step scatters from glass to glass by 0.6 to 1.2 V, depending on the layer, so only the mean of many is a prediction. A state's shares are as the DFT code divides it among the atoms, and another division would give other shares.", "zero_of_the_shifts": "The blank only adds HfO₂ to HfO₂, which should shift nothing, yet its vacuum step lies 0.26 ± 0.05 V from that of the stack with no layer, for an unknown cause. So the zero of these shifts is unsure by about that much, and those from the blank were mostly more negative than the measured ones. This layer's mean shift is negative from the blank and positive from the stack with no layer, so the calculation doesn't show which way it moves a threshold.", "threshold_shift_of_all_cells_V": {"mean": -0.26, "standard_error": 0.087, "cells": 128, "mean_from_the_stack_with_no_layer": 0.005}, "r2SCAN": {"vacuum_step_hafnia_less_silica_eV": -1.031, "slab_gap_eV": 3.715, "highest_filled_state_shares": {"O": 0.93, "Si": 0.0, "Hf": 0.04, "Ge": 0.0, "Ca": 0.02}, "lowest_empty_state_shares": {"O": 0.6, "Si": 0.03, "Hf": 0.12, "Ge": 0.26, "Ca": 0.01}, "threshold_shift_V": -0.823, "largest_force_left_eV_per_angstrom": 0.119, "dopants": {"Ca": {"effective_coordination_number": 5.14, "oxygen_bond_angstrom": 2.368, "share_of_its_oxygens_on_Si": 0.1, "share_of_its_oxygens_on_Hf": 0.9}, "Ge": {"effective_coordination_number": 4.22, "oxygen_bond_angstrom": 1.783, "share_of_its_oxygens_on_Si": 0.25, "share_of_its_oxygens_on_Hf": 0.6}}, "Si_O_Si_bridges": 44, "oxygens_on_one_Si": 8, "O_O_bonds": 0}, "structure_from_the_learned_potentials": {"cell_angstrom": [10.5, 10.5, 29.0], "elements": "O O O O O O O O O O Si O O Si O Si O Si Si Si O O Si O Si Si O O O O O O O O O Si Si Si Si O O O O Si Si Si Si O O O O O O Si O Si Si Si O Si Si O O O Si O O O O O O O Hf O O Hf O O O Hf Hf O Hf O Hf Hf Hf Hf O Hf O O Hf O O O Hf Hf Hf O O O O O O O O O O O O Hf Hf O Hf Hf O O O Hf O O Hf O O O O O Hf O O O O O O Hf O O Hf O O O O Hf Ge O Ge O O O O Ge Ge Ca O O O Ge O O Ca O Ge O O O", "tags": "0000001010011001100101110011100000010111111100110101001010111010101111111112112222111122112121221122222111122212112212111111212121221221221122221111111111111111111111", "positions_angstrom": [[5.554, 1.892, 6.216], [6.562, 4.452, 5.707], [10.26, 9.547, 7.653], [0.335, 1.472, 8.772], [4.855, 10.169, 7.58], [3.696, 0.195, 5.239], [9.38, 6.752, 12.636], [0.95, 10.071, 5.326], [2.436, 0.076, 12.059], [6.982, 8.707, 7.681], [5.445, 3.518, 6.51], [3.678, 10.265, 14.368], [4.606, 3.428, 14.427], [2.313, 3.588, 6.143], [0.058, 5.784, 7.918], [3.385, 7.677, 9.511], [1.248, 4.092, 16.071], [0.138, 5.9, 6.304], [1.889, 1.726, 8.375], [4.862, 9.2, 14.135], [4.656, 7.613, 8.485], [2.01, 7.302, 8.738], [2.391, 0.462, 13.619], [8.081, 3.858, 9.615], [2.177, 0.62, 5.699], [10.296, 10.442, 8.981], [7.661, 7.022, 14.94], [1.372, 5.983, 12.264], [9.912, 4.323, 11.532], [8.821, 9.131, 5.622], [3.919, 3.954, 6.052], [5.776, 3.847, 8.1], [0.394, 7.495, 5.954], [2.238, 0.575, 7.308], [6.264, 9.827, 5.44], [6.337, 8.935, 11.496], [7.304, 8.705, 6.067], [4.163, 4.705, 13.536], [0.931, 6.173, 9.178], [9.129, 8.888, 14.392], [8.911, 0.096, 9.828], [6.101, 5.496, 10.095], [3.34, 9.207, 10.019], [2.578, 5.44, 11.291], [7.601, 5.665, 6.15], [6.919, 4.729, 8.904], [8.592, 0.541, 11.367], [5.094, 9.047, 12.542], [7.612, 5.646, 7.772], [3.53, 6.684, 10.799], [9.173, 5.46, 5.703], [7.414, 10.078, 11.924], [2.057, 3.175, 7.691], [10.387, 9.056, 6.11], [0.884, 9.829, 10.023], [5.102, 0.3, 6.096], [6.389, 5.831, 11.68], [5.566, 8.991, 8.446], [1.803, 4.986, 9.916], [2.339, 10.386, 10.479], [8.443, 3.703, 11.192], [7.103, 7.134, 5.613], [4.526, 7.825, 14.915], [1.957, 2.213, 5.277], [10.357, 5.886, 11.699], [1.336, 4.87, 5.793], [5.957, 9.328, 9.979], [6.86, 7.399, 11.645], [3.367, 4.325, 12.122], [10.332, 6.656, 10.27], [2.706, 1.303, 9.725], [8.269, 2.129, 11.521], [2.131, 9.808, 16.977], [8.156, 4.473, 16.055], [9.349, 4.735, 18.937], [1.354, 7.244, 22.228], [8.271, 2.403, 20.164], [1.739, 8.178, 15.925], [8.354, 5.878, 23.704], [10.104, 4.579, 23.333], [4.856, 1.995, 22.231], [4.856, 5.875, 23.7], [1.875, 6.249, 15.93], [6.765, 4.812, 18.266], [2.844, 2.93, 15.651], [10.215, 3.118, 19.679], [6.602, 9.827, 23.33], [6.607, 4.582, 23.331], [8.658, 10.482, 19.154], [8.969, 0.964, 17.133], [6.602, 8.355, 21.938], [6.472, 7.832, 17.044], [1.353, 1.993, 22.232], [0.817, 6.042, 17.756], [1.353, 8.684, 23.753], [8.352, 0.626, 23.708], [8.06, 8.457, 18.611], [6.642, 0.851, 19.463], [10.102, 9.829, 23.331], [3.105, 3.104, 21.947], [10.104, 3.105, 21.945], [8.351, 8.684, 23.75], [4.857, 3.435, 23.758], [2.282, 2.003, 13.916], [2.192, 9.596, 19.004], [4.368, 7.508, 19.889], [5.425, 2.431, 20.007], [4.85, 0.626, 23.703], [10.104, 8.354, 21.941], [3.104, 8.356, 21.941], [9.972, 2.671, 17.686], [8.353, 7.243, 22.226], [2.85, 5.81, 19.414], [7.076, 1.533, 17.602], [4.853, 7.243, 22.226], [3.105, 4.579, 23.333], [3.098, 5.443, 14.541], [1.355, 5.874, 23.701], [1.127, 10.207, 14.375], [6.275, 4.286, 20.032], [1.09, 1.632, 20.012], [4.455, 4.775, 19.85], [9.978, 4.634, 16.915], [1.446, 4.312, 19.682], [8.355, 3.436, 23.758], [8.306, 7.117, 20.142], [10.101, 5.826, 21.746], [1.476, 7.085, 20.192], [8.354, 1.992, 22.233], [3.398, 6.346, 17.387], [1.353, 3.433, 23.761], [3.096, 0.577, 21.747], [5.645, 5.703, 16.128], [3.104, 5.828, 21.747], [10.1, 0.577, 21.748], [10.198, 6.471, 19.485], [4.854, 8.683, 23.754], [6.601, 0.577, 21.747], [0.36, 10.167, 19.58], [9.189, 1.07, 15.146], [1.351, 0.624, 23.705], [6.606, 5.827, 21.743], [6.607, 3.106, 21.944], [3.102, 9.83, 23.331], [7.387, 8.682, 15.583], [0.292, 0.082, 17.613], [9.942, 10.461, 14.062], [10.388, 6.104, 15.194], [7.477, 4.674, 12.068], [4.01, 3.274, 17.19], [6.277, 9.747, 14.794], [4.754, 7.242, 16.578], [7.266, 5.828, 16.845], [3.263, 2.187, 18.975], [4.566, 0.317, 19.305], [4.117, 8.854, 17.365], [5.318, 5.673, 12.887], [9.313, 7.093, 14.304], [8.689, 6.706, 17.477], [10.1, 8.408, 18.946], [6.002, 3.296, 16.321], [6.356, 9.271, 19.278], [4.483, 9.085, 19.122], [9.855, 0.286, 12.362], [2.608, 1.171, 16.624], [8.334, 9.488, 16.78]]}, "structure_after_r2SCAN": {"cell_angstrom": [10.5, 10.5, 29.0], "elements": "O O O O O O O O O O Si O O Si O Si O Si Si Si O O Si O Si Si O O O O O O O O O Si Si Si Si O O O O Si Si Si Si O O O O O O Si O Si Si Si O Si Si O O O Si O O O O O O O Hf O O Hf O O O Hf Hf O Hf O Hf Hf Hf Hf O Hf O O Hf O O O Hf Hf Hf O O O O O O O O O O O O Hf Hf O Hf Hf O O O Hf O O Hf O O O O O Hf O O O O O O Hf O O Hf O O O O Hf Ge O Ge O O O O Ge Ge Ca O O O Ge O O Ca O Ge O O O", "tags": "0000001010011001100101110011100000010111111100110101001010111010101111111112112222111122112121221122222111122212112212111111212121221221221122221111111111111111111111", "positions_angstrom": [[5.554, 1.892, 6.216], [6.562, 4.452, 5.707], [10.26, 9.547, 7.653], [0.335, 1.472, 8.772], [4.855, 10.169, 7.58], [3.696, 0.195, 5.239], [9.471, 6.664, 12.636], [0.95, 10.071, 5.326], [2.502, 0.128, 12.046], [6.982, 8.707, 7.681], [5.445, 3.518, 6.51], [3.834, 10.358, 14.313], [4.865, 3.512, 14.351], [2.313, 3.588, 6.143], [0.058, 5.784, 7.918], [3.384, 7.686, 9.506], [1.446, 4.26, 16.05], [0.138, 5.9, 6.304], [1.889, 1.726, 8.375], [4.993, 9.262, 14.076], [4.656, 7.613, 8.485], [2.027, 7.286, 8.716], [2.57, 0.61, 13.577], [8.074, 3.835, 9.595], [2.177, 0.62, 5.699], [10.296, 10.442, 8.981], [7.872, 7.178, 14.893], [1.451, 5.817, 12.269], [9.95, 4.241, 11.49], [8.821, 9.131, 5.622], [3.919, 3.954, 6.052], [5.776, 3.847, 8.1], [0.394, 7.495, 5.954], [2.238, 0.575, 7.308], [6.264, 9.827, 5.44], [6.426, 8.948, 11.456], [7.304, 8.705, 6.067], [4.347, 4.762, 13.47], [0.981, 6.129, 9.163], [9.346, 9.013, 14.272], [8.914, 0.101, 9.812], [6.126, 5.519, 10.086], [3.349, 9.217, 10.009], [2.669, 5.394, 11.256], [7.601, 5.665, 6.15], [6.919, 4.729, 8.904], [8.643, 0.556, 11.353], [5.183, 9.05, 12.491], [7.612, 5.646, 7.772], [3.53, 6.71, 10.798], [9.173, 5.46, 5.703], [7.508, 10.063, 11.922], [2.057, 3.175, 7.691], [10.387, 9.056, 6.11], [0.901, 9.844, 10.023], [5.102, 0.3, 6.096], [6.493, 5.882, 11.644], [5.566, 8.991, 8.446], [1.894, 4.947, 9.872], [2.36, 10.405, 10.472], [8.458, 3.679, 11.166], [7.103, 7.134, 5.613], [4.638, 7.902, 14.867], [1.957, 2.213, 5.277], [10.436, 5.784, 11.703], [1.336, 4.87, 5.793], [5.989, 9.358, 9.961], [7.0, 7.432, 11.564], [3.576, 4.345, 12.052], [10.422, 6.589, 10.295], [2.719, 1.316, 9.712], [8.241, 2.119, 11.508], [2.383, 10.021, 16.831], [8.391, 4.65, 15.943], [9.634, 4.952, 18.906], [1.671, 7.481, 22.148], [8.563, 2.619, 20.089], [1.992, 8.341, 15.848], [8.671, 6.116, 23.624], [10.421, 4.816, 23.253], [5.174, 2.232, 22.151], [5.174, 6.113, 23.62], [2.101, 6.421, 15.889], [7.041, 4.997, 18.165], [3.07, 3.156, 15.576], [10.512, 3.33, 19.599], [6.919, 10.065, 23.25], [6.924, 4.82, 23.251], [8.943, 10.688, 19.034], [9.211, 1.158, 17.04], [6.92, 8.592, 21.858], [6.696, 8.001, 16.975], [1.67, 2.23, 22.152], [1.034, 6.252, 17.658], [1.67, 8.921, 23.673], [8.669, 0.863, 23.627], [8.355, 8.64, 18.512], [6.936, 1.059, 19.388], [10.419, 10.067, 23.251], [3.422, 3.342, 21.866], [10.421, 3.342, 21.865], [8.668, 8.922, 23.67], [5.175, 3.672, 23.677], [2.534, 2.159, 13.844], [2.463, 9.844, 18.864], [4.671, 7.744, 19.812], [5.729, 2.648, 19.93], [5.168, 0.863, 23.623], [10.421, 8.592, 21.861], [3.421, 8.594, 21.861], [10.184, 2.862, 17.63], [8.671, 7.48, 22.146], [3.189, 6.005, 19.399], [7.325, 1.733, 17.522], [5.17, 7.481, 22.146], [3.422, 4.816, 23.253], [3.262, 5.413, 14.508], [1.672, 6.112, 23.621], [1.293, 10.43, 14.388], [6.626, 4.49, 19.955], [1.382, 1.846, 19.904], [4.825, 5.029, 19.84], [10.186, 4.829, 16.854], [1.748, 4.546, 19.614], [8.672, 3.673, 23.677], [8.617, 7.344, 20.065], [10.418, 6.064, 21.665], [1.8, 7.317, 20.105], [8.671, 2.23, 22.152], [3.638, 6.521, 17.352], [1.67, 3.67, 23.68], [3.414, 0.814, 21.666], [5.865, 5.865, 16.057], [3.421, 6.065, 21.666], [10.417, 0.814, 21.667], [10.524, 6.693, 19.41], [5.171, 8.921, 23.674], [6.918, 0.815, 21.666], [0.652, 10.382, 19.444], [9.353, 1.238, 15.041], [1.668, 0.862, 23.625], [6.923, 6.065, 21.663], [6.924, 3.343, 21.863], [3.42, 10.068, 23.251], [7.581, 8.838, 15.515], [0.55, 0.284, 17.471], [10.115, 10.609, 13.988], [10.633, 6.288, 15.133], [7.528, 4.684, 12.036], [4.225, 3.531, 17.113], [6.418, 9.819, 14.699], [4.985, 7.393, 16.53], [7.504, 6.008, 16.732], [3.547, 2.345, 18.868], [4.867, 0.523, 19.223], [4.372, 9.047, 17.269], [5.433, 5.812, 12.858], [9.515, 7.223, 14.242], [8.931, 6.885, 17.378], [10.39, 8.616, 18.828], [6.238, 3.467, 16.252], [6.658, 9.479, 19.175], [4.795, 9.295, 19.006], [9.966, 0.385, 12.286], [2.902, 1.384, 16.552], [8.56, 9.677, 16.662]]}, "run_times": ["melt and quench of 2 cells with the learned potential PET-MAD, 64 runs (166 atoms): 2,285 to 4,811 s each on 4 vCPUs (AMD EPYC, Intel Xeon).", "r²SCAN relaxation, 128 runs (166 atoms): 95 to 694 s each on 16 vCPUs (AMD EPYC, Intel Xeon).", "HSE06 single point, 4 runs (166 atoms): 393 to 558 s each on 16 vCPUs (AMD EPYC)."]}